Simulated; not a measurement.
{"formula": "YMgCo2Ge2", "space_group": "P-3m1", "property": "optical response and colour of a metal", "method": {"name": "r²SCAN", "program": "dft", "known_error": "In our tests on 21 metals, its reflectance near 633 nm missed the measured one by 4 percentage points in the median, but by 19 to 28 in copper, TiN and AuAl₂, and in an earlier test by 38 in VN."}, "notes": ["The spectrum is that of independent particles, without local fields or spin–orbit coupling. The free electrons' damping isn't calculated, but taken as 0.1 eV. The transitions between bands are smeared by 0.1 eV, and their lifetimes, which would smooth peaks and dips, are left out.", "A reflectance is a flat surface's at normal incidence, and the colour is that of its mirror reflection in daylight. They and ε are means over polarisations. The film is free-standing and has that mean ε, and the sunlight is AM1.5G. The sphere is far smaller than the wavelength, and a value for a range is a mean over photon energy. The dip is the lowest clear local minimum from 390 to 750 nm, and its place is only rough.", "These are the figures of the magnetic order that is given, and can change much with that order. The plasma energy and colour can be far off if the moments are false.", "The lowest plasmon is taken as the first energy at which ε₁ rises through zero with an ε₂ under 2, or under 5 if that zero is sharp. The strongest peak of energy loss can lie far higher. Over 8 eV ε₁ often grazes zero, so the plasmon can be many eV wide, and another zero could have counted. Its energy hasn't been tested against measurement.", "The remaining notes are on the crystal's structure and ground state.", "r²SCAN puts the magnetic metals Cr, Fe and Co too low in energy beside many of their compounds, so one that has been made can seem unstable, most of all where that element is among its competing phases.", "r²SCAN can give a metal moments that are too large, or that the real one lacks, and can choose the wrong order."], "caution": "The crystal's structure or ground state is in some doubt; see the notes after the results.", "structure": {"cell": {"a": 4.115, "c": 6.643}, "sites": [["Y", "1a", 0, 0, 0], ["Mg", "1b", 0, 0, 0.5], ["Co", "2d", "1/3", "2/3", 0.3487], ["Ge", "2d", "1/3", "2/3", 0.7204]], "relaxed_in": "r²SCAN", "starting_structure": "a calculated one from the Alexandria database"}, "values": {"unscreened_plasma_energy_of_free_electrons_eV": 4.32, "least_unscreened_plasma_energy_over_polarisations_eV": 3.14, "polarisation_of_plasmon_and_onset": "across c", "lowest_plasmon_eV": 16.48, "interband_onset_eV": null, "reflectance_percent": {"450 nm": 36, "550 nm": 42, "633 nm": 48, "650 nm": 49}, "permittivity_at_633_nm": {"ε1": -1.3, "ε2": 12}, "dip_in_reflectance": {"wavelength_nm": 400, "reflectance_percent": 31}, "interband_ε2": {"0.5 eV": 54, "0.75 eV": 22, "1 eV": 19, "1.25 eV": 20, "1.5 eV": 16, "2 eV": 12, "3 eV": 7.2, "5 eV": 8.7}, "plasmonic_quality_−ε1/ε2_at_633_nm": 0.1, "colour_CIELAB": {"L*": 72, "a*": 1, "b*": 8, "C*": 8}, "sunlight_absorbed_by_an_opaque_piece_percent": 48, "daylight_through_a_10_nm_film_percent": 38, "width_of_hyperbolic_range_eV": 0.0, "absorption_of_a_small_sphere_in_water_um2_per_um3": {"400 to 700 nm": 21, "700 to 1350 nm": 7.3}, "mean_interband_ε2_from_800_to_2500_nm": 24}, "ground_state": {"method": "r²SCAN", "program": "dft", "energy_above_hull_meV_per_atom": 75, "magnetic_order": "ferromagnetic", "kind_of_order_is_decided_in_this_method": false}, "notes_on_the_results": {"notes": ["The free electrons' plasma energy is 4.32 eV (4.8 across c and 3.1 along c). The plasmon is given for light polarised across c, where the crystal conducts best. That polarisation's ε₁ first rises through zero at 2.23 eV, but with an ε₂ of 11 that is too damped to count as a plasmon. The lowest zero that is sharp, or has little loss, is the plasmon at 16.48 eV.", "Up to 8 eV, the mean ε₂ of the transitions between bands has local peaks of 55 at 0.5 eV and 10 at 3.6 eV. For light polarised across c, the ε₂ of the transitions between bands is already over 1 at 0.3 eV, the lowest energy that is looked at, so no onset is given. A clear window, in which it stays under 1 just above the plasmon, is looked for only where the plasmon lies under 5 eV.", "At 633 nm, by axis, ε is −2.1 + 12i across c and 0.28 + 14i along c.", "Between 0.5 and 5 eV, a small sphere of it in water absorbs with its most prominent peak at 2.72 eV, where its cross-section for each volume is 26 μm² per μm³ and ε is 0.11 + 8.6i for the polarisation that absorbs most. By 5 eV that cross-section has risen further, to 46. The sphere's plasmon needs ε₁ near −3.5 and a small ε₂.", "From 0.88 eV to 2.23 eV, ε₁ is negative for one polarisation and positive for another, and that is the widest of several such stretches. But to count as hyperbolic it has to be larger in size than ε₂ in both, and no such range is 0.05 eV wide. Within that stretch it comes nearest at 1.04 eV, where ε is −11 + 23i across c and 6.6 + 18i along c.", "The remaining notes are on the crystal's structure and ground state.", "The magnetic order is undecided, since the lowest states are too close to rank with confidence."]}, "run_times": {"this_property": ["r²SCAN single point with independent-particle optics (6 atoms, 1,152 k-points, 89 bands, k·p interpolation between the k-points, spin-polarised): 1.7 min on 4 vCPUs (AMD EPYC)."]}}